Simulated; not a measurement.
{"formula": "C6H16N2O6", "space_group": "P2_1", "property": "Bader charges", "method": {"name": "r²SCAN+rVV10, with Bader's analysis of the density", "program": "our DFT code", "known_error": "In our tests on over 100 crystals, our DFT code's and VASP's mean charges of an element differed by 0.01 e in the median, and by about 0.3 e at most, in perchlorates, where our DFT code's match a calculation with all the electrons."}, "notes": ["Sites are numbered by element in the order of the structure's list, and are given only where an element's atoms differ by 0.05 e or more.", "A Bader charge is not an oxidation state: in a salt it's usually smaller, and in an alloy it also counts how the atoms share the space.", "Our own script averages the atoms' charges, and gives any maximum of the density on a bond between two like atoms of a non-metal or metalloid to those atoms.", "The remaining notes are on the crystal's structure and ground state.", "In a crystal of molecules, the gap in r²SCAN+rVV10 was typically 35 to 45% narrower than by G₀W₀ in our tests."], "structure": {"cell": {"a": 5.578, "b": 12.987, "c": 6.822, "beta": 103.89}, "sites": [["C", "2a", 0.111, 0, 0.2713], ["C", "2a", 0.112, 0.5512, 0.6834], ["C", "2a", 0.1039, 0.321, 0.2721], ["C", "2a", 0.2961, 0.7195, 0.2569], ["C", "2a", 0.2814, 0.2565, 0.1741], ["C", "2a", 0.3281, 0.8354, 0.2774], ["H", "2a", 0.0194, 0.8603, 0.3882], ["H", "2a", 0.0375, 0.3619, 0.865], ["H", "2a", 0.0646, 0.6318, 0.6456], ["H", "2a", 0.1395, 0.025, 0.1261], ["H", "2a", 0.1554, 0.5146, 0.5503], ["H", "2a", 0.1879, 0.6976, 0.1075], ["H", "2a", 0.2085, 0.6893, 0.3715], ["H", "2a", 0.2746, 0.019, 0.389], ["H", "2a", 0.29, 0.9333, 0.7764], ["H", "2a", 0.4068, 0.8664, 0.1582], ["H", "2a", 0.348, 0.1972, 0.5751], ["H", "2a", 0.3754, 0.2017, 0.8264], ["H", "2a", 0.4489, 0.8548, 0.4238], ["H", "2a", 0.4342, 0.5981, 0.8258], ["H", "2a", 0.441, 0.4616, 0.1114], ["H", "2a", 0.4594, 0.0929, 0.7211], ["O", "2a", 0.0277, 0.8873, 0.8352], ["O", "2a", 0.1067, 0.2984, 0.4522], ["O", "2a", 0.2651, 0.2726, 0.9892], ["O", "2a", 0.318, 0.5456, 0.8529], ["O", "2a", 0.4196, 0.1927, 0.2831], ["O", "2a", 0.4475, 0.9609, 0.7552], ["N", "2a", 0.0882, 0.8863, 0.2659], ["N", "2a", 0.4555, 0.1732, 0.7132]], "relaxed_in": "r²SCAN+rVV10", "starting_structure": "a measured one from the Crystallography Open Database"}, "values": {"mean_charges_e": {"C": 0.82, "H": 0.31, "O": -1.26, "N": -1.18}, "charges_of_unlike_sites_e": {"C1": 0.31, "C2": 0.52, "C3": 1.75, "C4": 0.32, "C5": 1.74, "C6": 0.31, "H1": 0.52, "H2": 0.52, "H3": 0.05, "H4": 0.07, "H5": 0.02, "H6": 0.07, "H7": 0.06, "H8": 0.07, "H9": 0.64, "H10": 0.08, "H11": 0.51, "H12": 0.52, "H13": 0.08, "H14": 0.63, "H15": 0.61, "H16": 0.52, "O1": -1.27, "O2": -1.28, "O3": -1.28, "O4": -1.2, "O5": -1.27, "O6": -1.25}, "mean_basin_volumes_Å3": {"C": 6.7, "H": 4.2, "O": 17.2, "N": 11.8}}, "ground_state": {"method": "r²SCAN+rVV10", "program": "our DFT code", "energy_above_hull_meV_per_atom": 116, "magnetic_order": "none"}, "notes_on_the_results": {"notes": ["The basins leave out 3% of the cell, where the density is under 0.001 electrons per bohr³."]}, "run_times": {"this_property": ["Our DFT code, r²SCAN+rVV10 single point with Bader charges (60 atoms, 80 k-points): 31 s on 16 vCPUs (AMD EPYC)."]}}